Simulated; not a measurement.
{"formula": "Y8C3As2", "space_group": "C2/m", "property": "electric field gradients and quadrupole couplings", "method": {"name": "r²SCAN", "program": "dft", "known_error": "In our tests on 74 crystals, none a known magnet or with a U, 83 quadrupole couplings lay typically 10% from the measured ones, but small ones can be far off, and in four salts with nearly degenerate d orbitals Fe's Mössbauer splittings were mostly 1.6 to 3 times too large."}, "notes": ["The gradients are for atoms at rest. Vzz is the tensor's principal value of largest size. A coupling is the size of eQVzz/h, for the isotope's tabulated quadrupole moment Q (Stone, IAEA, INDC(NDS)-0833, 2021). A site's number counts its element's sites in the structure's order.", "The gradients are those of the magnetic state, whose order, uneven filling of the orbitals or slight distortion can give a site a gradient or an asymmetry that the structure's symmetry forbids. Where it makes a site's atoms differ, the largest is given. An NQR line leaves out the hyperfine field of that order, which would split it.", "The remaining notes are on the crystal's structure and ground state.", "r²SCAN can give a metal moments that are too large, or that the real one lacks, and can choose the wrong order."], "caution": "Some of these results are doubtful; see the notes after them.", "values": {"sites": {"Y1": {"Vzz_1e21_V_per_m2": -9.12, "asymmetry": 0.29}, "Y2": {"Vzz_1e21_V_per_m2": 11.4, "asymmetry": 0.9}, "Y3": {"Vzz_1e21_V_per_m2": -4.89, "asymmetry": 0.5}, "C1": {"Vzz_1e21_V_per_m2": -0.88, "asymmetry": 0.3}, "C2": {"Vzz_1e21_V_per_m2": -0.66, "asymmetry": 0.16}, "As": {"Vzz_1e21_V_per_m2": -6.71, "asymmetry": 0.42, "Vzz_axis": "at 36° to its shortest bond (to Y)", "isotope": "75As", "quadrupole_coupling_size_MHz": 50.4, "highest_NQR_line_MHz": 26.0}}}, "structure": {"cell": {"a": 13.976, "b": 7.301, "c": 6.432, "beta": 106.46}, "sites": [["Y", "4i", 0.0972, 0, 0.3957], ["Y", "4i", 0.4033, 0, 0.5904], ["Y", "8j", 0.1034, 0.2431, 0.8897], ["C", "2a", 0, 0, 0], ["C", "4h", 0, 0.2466, 0.5], ["As", "4i", 0.2538, 0, 0.8123]], "relaxed_in": "r²SCAN", "starting_structure": "a calculated one from the Alexandria database"}, "ground_state": {"method": "r²SCAN", "program": "dft", "energy_above_hull_meV_per_atom": 121, "magnetic_order": "ferromagnetic", "kind_of_order_is_decided_in_this_method": false}, "notes_on_the_results": {"notes": ["By Löwdin's projections, As's p orbital along the axis of Vzz holds 1.38 electrons, and the two across it 1.38 each on average. These counts move charge from anions to cations, so they compare only between sites with like neighbours, and to about 0.03 electron. In our tests an imbalance of under 0.2 electron followed the gradient poorly.", "At Y1, Y2, Y3, C1 and C2, a coarser mesh of k-points may change the gradient by up to a quarter, or by 0.04 × 10²¹ V/m² where it is small.", "Where the asymmetry is near 1, Vzz's sign and axis say little."]}, "run_times": {"this_property": ["r²SCAN single point with electric field gradients, 2 runs (13 atoms, spin-polarised): 42 s (294 k-points) and 1.7 min (640 k-points) on 16 vCPUs (AMD EPYC).", "r²SCAN single point (13 atoms, 294 k-points, spin-polarised): 44 s on 16 vCPUs (AMD EPYC).", "Together these used 50 vCPU-minutes."]}}